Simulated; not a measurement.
{"formula": "Sc4RhPt5", "space_group": "C2/m", "property": "electric field gradients and quadrupole couplings", "method": {"name": "r²SCAN", "program": "dft", "known_error": "These runs use's own PAW data, which differ from the ground state's."}, "notes": ["The gradients are for atoms at rest. Vzz is the tensor's principal value of largest size. A coupling is the size of eQVzz/h, for the isotope's tabulated quadrupole moment Q (Stone, IAEA, INDC(NDS)-0833, 2021). A site's number counts its element's sites in the structure's order.", "Spin–orbit coupling is left out, which can move the gradients at and beside Pt. In our tests it moved some heavy elements' by next to nothing, and Bi's in Bi₂Se₃ by over half."], "caution": "Some of these results are doubtful; see the notes after them.", "values": {"sites": {"Sc1": {"Vzz_1e21_V_per_m2": 2.57, "asymmetry": 0.1, "isotope": "45Sc", "quadrupole_coupling_size_MHz": 13.7, "highest_NQR_line_MHz": 2.93}, "Sc2": {"Vzz_1e21_V_per_m2": -0.76, "asymmetry": 0.46, "isotope": "45Sc", "quadrupole_coupling_size_MHz": 4.04, "highest_NQR_line_MHz": 0.847}, "Rh": {"Vzz_1e21_V_per_m2": -9.9, "asymmetry": 0.91}, "Pt1": {"Vzz_1e21_V_per_m2": 19.8, "asymmetry": 0.32, "Vzz_axis": "along b"}, "Pt2": {"Vzz_1e21_V_per_m2": -15.2, "asymmetry": 0.72, "Vzz_axis": "along a (towards a neighbouring Sc)"}, "Pt3": {"Vzz_1e21_V_per_m2": 8.03, "asymmetry": 0.85, "Vzz_axis": "towards a neighbouring Sc"}}}, "structure": {"cell": {"a": 14.648, "b": 4.271, "c": 5.628, "beta": 108.78}, "sites": [["Sc", "4i", 0.1947, 0, 0.1165], ["Sc", "4i", 0.4156, 0, 0.6682], ["Rh", "2a", 0, 0, 0], ["Pt", "2c", 0, 0, 0.5], ["Pt", "4i", 0.2039, 0, 0.6129], ["Pt", "4i", 0.3888, 0, 0.1563]], "relaxed_in": "r²SCAN", "starting_structure": "a calculated one from the Alexandria database"}, "ground_state": {"method": "r²SCAN", "program": "dft", "energy_above_hull_meV_per_atom": 25, "magnetic_order": "none"}, "notes_on_the_results": {"notes": ["By Löwdin's projections in the DFT code, Pt1's d orbitals hold 9.05 electrons, and dxy + dx²−y² − (dxz + dyz)/2 − dz² is 0.00, with z along the axis of Vzz; Pt2's d orbitals hold 9.03 electrons, and dxy + dx²−y² − (dxz + dyz)/2 − dz² is 0.00, with z along the axis of Vzz; Pt3's d orbitals hold 9.01 electrons, and dxy + dx²−y² − (dxz + dyz)/2 − dz² is +0.01, with z along the axis of Vzz. These counts move charge from anions to cations, so they compare only between sites with like neighbours, and to about 0.03 electron. A positive imbalance makes Vzz more positive, but uneven p orbitals, which aren't counted, often outweigh it.", "The gradient at Pt1, Pt2 and Pt3 is what is left of large parts that cancel.", "At Sc1, Sc2 and Rh, a coarser mesh of k-points may change the gradient by up to a quarter, or by 0.04 × 10²¹ V/m² where it is small.", "We haven't compared a gradient at Pt1, Pt2 and Pt3 with measurement, so the known error doesn't cover it.", "Where the asymmetry is near 1, Vzz's sign and axis say little."]}, "run_times": {"this_property": ["r²SCAN single point with electric field gradients (10 atoms, 2,560 k-points): 2.1 min on 16 vCPUs (Intel Xeon).", "r²SCAN single point with electric field gradients on a coarser k-mesh as a check (10 atoms, 1,296 k-points): 93 s on 4 vCPUs (Intel Xeon).", "r²SCAN single point (10 atoms, 576 k-points): 20 s on 16 vCPUs (AMD EPYC).", "Together these used 45 vCPU-minutes."]}}